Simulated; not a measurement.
{"material": "Sr(111) on C(110) (diamond structure)", "family": "metal films on covalent crystals", "design": {"metal": "Sr(111)", "substrate": "diamond(110)"}, "interface": "Sr(111) on C(110) (diamond structure)", "metal_structure": "fcc", "model": "A clean film on a clean face, at 0 K. It is strained to a common cell with at least six of its atoms to a layer, and never to a smaller one or a multiple of that, even where the two lattices match, so it usually meets the face at many different sites. The work of adhesion is the work to part them, or twice the metal's surface energy if that is less. The contact angle follows from it by the Young–Dupré equation.", "method": "r²SCAN+rVV10 with PAW at 450 eV, in the DFT code. The learned potential PET-MAD searched for the face's reconstruction and the film's placing, and DFT relaxed the lowest that it found, with the ceramic's lower half held and the film's outer layers rigid. There is no dipole correction. Each material's crystal and surface energy, and an insulator's band edges, were calculated once beforehand, and aren't among this design's timed runs.", "check_against_measurements": {"summary": "This method failed its check. The work of adhesion was compared with published wetting, mostly read at second hand. Nearly all is of liquid drops, whose works were divided by 0.78, the median ratio of the liquids' measured tensions to the calculated surface energies. On 27 pairs, changes were 0.65 J/m² off, where 0.45 was allowed and predicting none gives 0.61, and the values were 0.7 J/m² too high on average, perhaps because the measured faces were oxidised. Changes of metal on one crystal were 0.44 off, against 0.70, and changes of crystal 0.92, against 0.36. The angle was not scored, and the height and the barrier are unchecked. Only six of the listed crystals were compared, and no film of Sb, Bi or a compound.", "properties": {}}, "work_of_adhesion_J_per_m2": 0.86, "work_to_part_J_per_m2": 2.85, "work_to_part_before_sides_relax_J_per_m2": 3.12, "work_to_part_by_PET_MAD_J_per_m2": 2.48, "given_back_as_sides_relax_J_per_m2": {"film": 0.03, "ceramic": 0.24}, "contact_angle_degrees": 0, "metal_surface_energy_J_per_m2": 0.43, "ceramic_surface_energy_mean_of_both_faces_J_per_m2": 5.98, "first_layer_above_highest_ceramic_atom_angstrom": 2.01, "first_layer_to_nearest_ceramic_atom": {"Sr–C": {"least_angstrom": 2.56, "mean_angstrom": 2.57, "film_atoms": 7, "film_atoms_near_the_least": 7, "near_means_within_angstrom": 0.35}}, "in_the_top_angstrom_of_a_cell_of_the_bare_face": "4 C", "area_angstrom2": 107.4, "film_principal_strains": [0.0056, -0.0421], "angle_as_laid_between_film_shortest_in_plane_bond_and_face_shortest_repeat_degrees": 31.2, "k_mesh": [4, 2, 1], "electron_barrier_with_HSE06_edges_eV": 3.97, "ceramic_HSE06_gap_on_its_mesh_eV": 5.34, "barrier_range_over_the_middle_atoms_eV": 0.17, "barrier_definition": "The bulk's HSE06 conduction edge, lined up on the electrostatic potential at the slab's middle atoms, less the slab's r²SCAN+rVV10 Fermi level. The range is the span of those atoms' line-ups. That span is between single sites of a thin, relaxed slab, and isn't the mean's error. In 173 test designs the innermost atoms alone moved the mean by at most about 0.25 eV.", "bulk_HSE06_and_r2SCAN_edges_seconds_on_16_CPUs": 7, "structure_relaxed_by_PET_MAD": {"cell_angstrom": [[0.0, 7.116, 0.0], [-15.096, -3.558, 0.0], [0.0, 0.0, 31.2]], "elements": ["C", "C", "C", "C", "C", "C", "C", "C", "C", "C", "C", "C", "C", "C", "C", "C", "C", "C", "C", "C", "C", "C", "C", "C", "C", "C", "C", "C", "C", "C", "C", "C", "C", "C", "C", "C", "C", "C", "C", "C", "C", "C", "C", "C", "C", "C", "C", "C", "C", "C", "C", "C", "C", "C", "C", "C", "C", "C", "C", "C", "C", "C", "C", "C", "C", "C", "C", "C", "C", "C", "C", "C", "C", "C", "C", "C", "C", "C", "C", "C", "C", "C", "C", "C", "C", "C", "C", "C", "C", "C", "C", "C", "C", "C", "C", "C", "C", "C", "C", "C", "C", "C", "C", "C", "C", "C", "C", "C", "C", "C", "C", "C", "C", "C", "C", "C", "C", "C", "C", "C", "C", "C", "C", "C", "C", "C", "C", "C", "C", "C", "C", "C", "C", "C", "C", "C", "C", "C", "C", "C", "C", "C", "C", "C", "C", "C", "C", "C", "C", "C", "C", "C", "C", "C", "C", "C", "C", "C", "C", "C", "C", "C", "C", "C", "C", "C", "C", "C", "Sr", "Sr", "Sr", "Sr", "Sr", "Sr", "Sr", "Sr", "Sr", "Sr", "Sr", "Sr", "Sr", "Sr", "Sr", "Sr", "Sr", "Sr", "Sr", "Sr", "Sr", "Sr", "Sr", "Sr", "Sr", "Sr", "Sr", "Sr"], "positions_angstrom": [[-6.29, 2.775, 5.503], [-6.29, -0.784, 5.503], [-1.258, 2.775, 5.503], [-1.258, 6.333, 5.503], [-11.321, -0.784, 5.503], [-11.321, 2.775, 5.503], [-8.805, 2.775, 5.503], [-8.805, -0.784, 5.503], [-3.774, 2.775, 5.503], [-3.774, -0.784, 5.503], [-13.837, -0.784, 5.503], [-13.837, 2.775, 5.503], [-7.547, -0.105, 5.5], [-7.547, 3.453, 5.5], [-2.516, -0.105, 5.5], [-2.516, 3.453, 5.5], [-12.579, 3.453, 5.5], [-12.579, -0.105, 5.5], [-10.063, -0.105, 5.5], [-10.063, 3.453, 5.5], [-5.032, -0.105, 5.5], [-5.032, 3.453, 5.5], [-15.095, 3.453, 5.5], [-15.095, -0.105, 5.5], [-10.063, 0.923, 6.558], [-10.063, 4.481, 6.558], [-5.032, 0.923, 6.558], [-5.032, 4.481, 6.558], [-15.095, -2.635, 6.558], [-15.095, 0.923, 6.558], [-7.548, 0.923, 6.558], [-7.548, 4.481, 6.558], [-2.516, 0.923, 6.558], [-2.516, 4.481, 6.558], [-12.579, -2.635, 6.558], [-12.579, 0.923, 6.558], [-6.29, 1.745, 6.558], [-6.29, 5.303, 6.558], [-1.258, 1.745, 6.558], [-1.258, 5.303, 6.558], [-11.321, -1.813, 6.558], [-11.321, 1.745, 6.558], [-8.805, 1.745, 6.558], [-8.805, -1.813, 6.558], [-3.774, 1.745, 6.558], [-3.774, 5.303, 6.558], [-13.837, -1.813, 6.558], [-13.837, 1.745, 6.558], [-6.29, 2.672, 7.852], [-6.29, -0.886, 7.852], [-1.258, 2.672, 7.852], [-1.258, 6.23, 7.852], [-11.322, -0.886, 7.852], [-11.322, 2.672, 7.852], [-8.806, 2.672, 7.852], [-8.806, -0.886, 7.852], [-3.774, 2.672, 7.852], [-3.774, -0.886, 7.852], [-13.838, -0.886, 7.852], [-13.838, 2.672, 7.852], [-7.548, -0.003, 7.852], [-7.548, 3.555, 7.852], [-2.516, -0.003, 7.852], [-2.516, 3.555, 7.852], [-12.58, 3.555, 7.852], [-12.58, -0.003, 7.852], [-10.064, -0.003, 7.852], [-10.064, 3.555, 7.852], [-5.032, -0.003, 7.852], [-5.032, 3.555, 7.852], [-15.095, 3.555, 7.852], [-15.095, -0.003, 7.852], [-10.064, 0.89, 9.108], [-10.064, 4.448, 9.108], [-5.032, 0.89, 9.108], [-5.032, 4.448, 9.108], [0.0, 0.89, 9.108], [0.0, 4.448, 9.108], [-7.548, 0.89, 9.108], [-7.548, 4.448, 9.108], [-2.516, 0.89, 9.108], [-2.516, 4.448, 9.108], [-12.58, -2.669, 9.108], [-12.58, 0.89, 9.108], [-8.806, 1.779, 9.108], [-8.806, -1.779, 9.108], [-3.774, 1.779, 9.108], [-3.774, 5.337, 9.108], [-13.838, -1.779, 9.108], [-13.838, 1.779, 9.108], [-6.29, 1.779, 9.108], [-6.29, 5.337, 9.108], [-1.258, 1.779, 9.108], [-1.258, 5.337, 9.108], [-11.322, -1.779, 9.108], [-11.322, 1.779, 9.108], [-6.29, 2.671, 10.363], [-6.29, -0.889, 10.376], [-1.259, 2.672, 10.368], [-1.258, 6.229, 10.374], [-11.322, -0.887, 10.374], [-11.322, 2.672, 10.368], [-8.806, 2.67, 10.375], [-8.806, -0.887, 10.365], [-3.775, 2.67, 10.375], [-3.775, -0.887, 10.364], [-13.838, -0.886, 10.372], [-13.839, 2.672, 10.372], [-7.548, -0.003, 10.372], [-7.549, 3.556, 10.368], [-2.516, -0.002, 10.364], [-2.517, 3.556, 10.373], [-12.581, 3.556, 10.362], [-12.58, -0.0, 10.373], [-10.065, -0.002, 10.364], [-10.064, 3.556, 10.373], [-5.033, -0.003, 10.372], [-5.032, 3.556, 10.368], [-15.096, 3.558, 10.372], [-15.096, -0.002, 10.362], [-10.066, 0.92, 11.636], [-10.062, 4.472, 11.65], [-5.035, 0.912, 11.645], [-5.03, 4.473, 11.641], [-15.098, -2.639, 11.652], [-15.096, 0.922, 11.635], [-7.546, 0.911, 11.646], [-7.55, 4.474, 11.641], [-2.515, 0.92, 11.636], [-2.519, 4.473, 11.65], [-12.581, -2.636, 11.635], [-12.579, 0.919, 11.652], [-8.807, 1.754, 11.649], [-8.805, -1.81, 11.634], [-3.774, 1.754, 11.65], [-3.776, 5.306, 11.634], [-13.836, -1.801, 11.642], [-13.841, 1.757, 11.641], [-6.291, 1.743, 11.632], [-6.29, 5.312, 11.653], [-1.261, 1.754, 11.636], [-1.257, 5.314, 11.646], [-11.324, -1.802, 11.646], [-11.321, 1.755, 11.637], [-6.29, 2.76, 12.753], [-6.29, -0.838, 12.85], [-1.254, 2.753, 12.804], [-1.258, 6.294, 12.84], [-11.322, -0.822, 12.838], [-11.326, 2.752, 12.807], [-8.806, 2.725, 12.844], [-8.81, -0.799, 12.773], [-3.775, 2.725, 12.844], [-3.77, -0.799, 12.772], [-13.838, -0.812, 12.831], [-13.838, 2.747, 12.827], [-7.549, -0.072, 12.833], [-7.544, 3.475, 12.808], [-2.519, -0.086, 12.782], [-2.518, 3.492, 12.828], [-12.579, 3.469, 12.764], [-12.578, -0.063, 12.82], [-10.06, -0.087, 12.78], [-10.062, 3.493, 12.832], [-5.031, -0.073, 12.829], [-5.035, 3.475, 12.81], [-15.098, 3.495, 12.819], [-15.096, -0.088, 12.765], [-6.288, 8.429, 14.853], [-4.174, 4.888, 14.858], [-10.551, 1.349, 14.864], [-8.402, 4.893, 14.861], [-14.938, 1.38, 14.861], [-12.726, 4.932, 14.858], [-17.11, 4.907, 14.864], [-6.253, 3.847, 18.66], [-4.096, 7.408, 18.658], [-10.572, 3.857, 18.655], [-8.412, 7.409, 18.66], [-14.884, 3.865, 18.648], [-12.728, 7.423, 18.659], [-17.037, 0.302, 18.66], [-6.254, 6.497, 22.198], [-4.097, 2.939, 22.198], [-10.567, 6.497, 22.198], [-8.41, 2.939, 22.198], [-14.88, 6.497, 22.198], [-12.723, 2.939, 22.198], [-17.036, 2.939, 22.198], [-6.254, 8.869, 25.7], [-4.097, 5.311, 25.7], [-10.567, 1.753, 25.7], [-8.41, 5.311, 25.7], [-14.88, 1.753, 25.7], [-12.723, 5.311, 25.7], [-17.036, 5.311, 25.7]]}, "structure_relaxed_by_DFT": {"cell_angstrom": [[0.0, 7.116, 0.0], [-15.096, -3.558, 0.0], [0.0, 0.0, 31.2]], "elements": ["C", "C", "C", "C", "C", "C", "C", "C", "C", "C", "C", "C", "C", "C", "C", "C", "C", "C", "C", "C", "C", "C", "C", "C", "C", "C", "C", "C", "C", "C", "C", "C", "C", "C", "C", "C", "C", "C", "C", "C", "C", "C", "C", "C", "C", "C", "C", "C", "C", "C", "C", "C", "C", "C", "C", "C", "C", "C", "C", "C", "C", "C", "C", "C", "C", "C", "C", "C", "C", "C", "C", "C", "C", "C", "C", "C", "C", "C", "C", "C", "C", "C", "C", "C", "C", "C", "C", "C", "C", "C", "C", "C", "C", "C", "C", "C", "C", "C", "C", "C", "C", "C", "C", "C", "C", "C", "C", "C", "C", "C", "C", "C", "C", "C", "C", "C", "C", "C", "C", "C", "C", "C", "C", "C", "C", "C", "C", "C", "C", "C", "C", "C", "C", "C", "C", "C", "C", "C", "C", "C", "C", "C", "C", "C", "C", "C", "C", "C", "C", "C", "C", "C", "C", "C", "C", "C", "C", "C", "C", "C", "C", "C", "C", "C", "C", "C", "C", "C", "Sr", "Sr", "Sr", "Sr", "Sr", "Sr", "Sr", "Sr", "Sr", "Sr", "Sr", "Sr", "Sr", "Sr", "Sr", "Sr", "Sr", "Sr", "Sr", "Sr", "Sr", "Sr", "Sr", "Sr", "Sr", "Sr", "Sr", "Sr"], "positions_angstrom": [[-6.29, 2.775, 5.503], [-6.29, -0.784, 5.503], [-1.258, 2.775, 5.503], [-1.258, 6.333, 5.503], [-11.321, -0.784, 5.503], [-11.321, 2.775, 5.503], [-8.805, 2.775, 5.503], [-8.805, -0.784, 5.503], [-3.774, 2.775, 5.503], [-3.774, -0.784, 5.503], [-13.837, -0.784, 5.503], [-13.837, 2.775, 5.503], [-7.547, -0.105, 5.5], [-7.547, 3.453, 5.5], [-2.516, -0.105, 5.5], [-2.516, 3.453, 5.5], [-12.579, 3.453, 5.5], [-12.579, -0.105, 5.5], [-10.063, -0.105, 5.5], [-10.063, 3.453, 5.5], [-5.032, -0.105, 5.5], [-5.032, 3.453, 5.5], [-15.095, 3.453, 5.5], [-15.095, -0.105, 5.5], [-10.063, 0.923, 6.558], [-10.063, 4.481, 6.558], [-5.032, 0.923, 6.558], [-5.032, 4.481, 6.558], [-15.095, -2.635, 6.558], [-15.095, 0.923, 6.558], [-7.548, 0.923, 6.558], [-7.548, 4.481, 6.558], [-2.516, 0.923, 6.558], [-2.516, 4.481, 6.558], [-12.579, -2.635, 6.558], [-12.579, 0.923, 6.558], [-6.29, 1.745, 6.558], [-6.29, 5.303, 6.558], [-1.258, 1.745, 6.558], [-1.258, 5.303, 6.558], [-11.321, -1.813, 6.558], [-11.321, 1.745, 6.558], [-8.805, 1.745, 6.558], [-8.805, -1.813, 6.558], [-3.774, 1.745, 6.558], [-3.774, 5.303, 6.558], [-13.837, -1.813, 6.558], [-13.837, 1.745, 6.558], [-6.29, 2.672, 7.852], [-6.29, -0.886, 7.852], [-1.258, 2.672, 7.852], [-1.258, 6.23, 7.852], [-11.322, -0.886, 7.852], [-11.322, 2.672, 7.852], [-8.806, 2.672, 7.852], [-8.806, -0.886, 7.852], [-3.774, 2.672, 7.852], [-3.774, -0.886, 7.852], [-13.838, -0.886, 7.852], [-13.838, 2.672, 7.852], [-7.548, -0.003, 7.852], [-7.548, 3.555, 7.852], [-2.516, -0.003, 7.852], [-2.516, 3.555, 7.852], [-12.58, 3.555, 7.852], [-12.58, -0.003, 7.852], [-10.064, -0.003, 7.852], [-10.064, 3.555, 7.852], [-5.032, -0.003, 7.852], [-5.032, 3.555, 7.852], [-15.095, 3.555, 7.852], [-15.095, -0.003, 7.852], [-10.064, 0.89, 9.108], [-10.064, 4.448, 9.108], [-5.032, 0.89, 9.108], [-5.032, 4.448, 9.108], [0.0, 0.89, 9.108], [0.0, 4.448, 9.108], [-7.548, 0.89, 9.108], [-7.548, 4.448, 9.108], [-2.516, 0.89, 9.108], [-2.516, 4.448, 9.108], [-12.58, -2.669, 9.108], [-12.58, 0.89, 9.108], [-8.806, 1.779, 9.108], [-8.806, -1.779, 9.108], [-3.774, 1.779, 9.108], [-3.774, 5.337, 9.108], [-13.838, -1.779, 9.108], [-13.838, 1.779, 9.108], [-6.29, 1.779, 9.108], [-6.29, 5.337, 9.108], [-1.258, 1.779, 9.108], [-1.258, 5.337, 9.108], [-11.322, -1.779, 9.108], [-11.322, 1.779, 9.108], [-6.29, 2.672, 10.362], [-6.29, -0.887, 10.373], [-1.257, 2.674, 10.366], [-1.259, 6.231, 10.371], [-11.321, -0.885, 10.371], [-11.322, 2.673, 10.366], [-8.805, 2.672, 10.373], [-8.806, -0.885, 10.363], [-3.774, 2.672, 10.373], [-3.773, -0.885, 10.363], [-13.838, -0.885, 10.369], [-13.837, 2.674, 10.369], [-7.549, -0.004, 10.37], [-7.547, 3.554, 10.367], [-2.516, -0.004, 10.364], [-2.515, 3.555, 10.372], [-12.579, 3.554, 10.362], [-12.58, -0.002, 10.372], [-10.063, -0.004, 10.364], [-10.064, 3.555, 10.372], [-5.031, -0.004, 10.37], [-5.033, 3.553, 10.367], [-15.095, 3.556, 10.372], [-15.096, -0.004, 10.362], [-10.064, 0.917, 11.636], [-10.064, 4.469, 11.647], [-5.031, 0.91, 11.644], [-5.032, 4.47, 11.64], [-15.096, -2.644, 11.648], [-15.095, 0.92, 11.635], [-7.548, 0.91, 11.645], [-7.547, 4.47, 11.64], [-2.516, 0.917, 11.636], [-2.515, 4.469, 11.647], [-12.58, -2.638, 11.635], [-12.58, 0.915, 11.648], [-8.805, 1.758, 11.648], [-8.806, -1.807, 11.634], [-3.774, 1.758, 11.648], [-3.773, 5.308, 11.634], [-13.838, -1.799, 11.642], [-13.837, 1.759, 11.641], [-6.29, 1.749, 11.634], [-6.29, 5.314, 11.649], [-1.257, 1.756, 11.637], [-1.259, 5.316, 11.646], [-11.321, -1.8, 11.646], [-11.322, 1.757, 11.637], [-6.29, 2.761, 12.745], [-6.29, -0.829, 12.821], [-1.254, 2.759, 12.772], [-1.257, 6.301, 12.813], [-11.323, -0.814, 12.811], [-11.325, 2.758, 12.774], [-8.807, 2.734, 12.82], [-8.809, -0.797, 12.751], [-3.772, 2.733, 12.821], [-3.771, -0.797, 12.75], [-13.838, -0.805, 12.796], [-13.837, 2.754, 12.794], [-7.548, -0.079, 12.805], [-7.546, 3.47, 12.78], [-2.518, -0.091, 12.756], [-2.517, 3.49, 12.816], [-12.58, 3.466, 12.745], [-12.578, -0.063, 12.808], [-10.062, -0.091, 12.756], [-10.063, 3.491, 12.817], [-5.032, -0.079, 12.804], [-5.034, 3.47, 12.781], [-15.097, 3.496, 12.81], [-15.096, -0.091, 12.745], [-6.276, 8.38, 14.828], [-4.116, 4.848, 14.83], [-10.561, 1.364, 14.834], [-8.439, 4.853, 14.831], [-14.928, 1.406, 14.829], [-12.724, 4.965, 14.828], [-17.084, 4.916, 14.832], [-6.264, 3.873, 18.549], [-4.104, 7.434, 18.55], [-10.58, 3.884, 18.544], [-8.424, 7.435, 18.549], [-14.887, 3.888, 18.533], [-12.734, 7.447, 18.532], [-17.042, 0.325, 18.545], [-6.258, 6.454, 22.103], [-4.102, 2.896, 22.103], [-10.572, 6.454, 22.103], [-8.415, 2.896, 22.103], [-14.884, 6.454, 22.103], [-12.728, 2.896, 22.103], [-17.041, 2.896, 22.103], [-6.258, 8.826, 25.605], [-4.102, 5.268, 25.605], [-10.572, 1.71, 25.605], [-8.415, 5.268, 25.605], [-14.885, 1.71, 25.605], [-12.728, 5.268, 25.605], [-17.041, 5.268, 25.605]]}, "work_of_adhesion_is_capped": "The calculated work to part is larger than the metal's own work of cohesion, so the work of adhesion is the latter. The work to part is the interface's, and a margin of under about 0.1 J/m² doesn't settle which would break first.", "run_times": ["search of a film's placings with PET-MAD (196 atoms): 157 s on 16 vCPUs (AMD EPYC).", "r²SCAN+rVV10 relaxation of a slab, 5 runs (28 to 196 atoms): 57 to 1,060 s each on 16 vCPUs (Intel Xeon).", "r²SCAN+rVV10 levels of a slab (196 atoms): 163 s on 16 vCPUs (Intel Xeon)."]}